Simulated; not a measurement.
{"material": "amorphous Si₆₂Al₃₈ oxide", "family": "silicate, aluminate and oxynitride glasses", "design": {"Al": 38, "Mg": 0, "Sr": 0, "La": 0, "Y": 0, "Sc": 0, "Ta": 0, "Ti": 0, "nitrogen": 0}, "nominal_atomic_percent": {"Si": 22.06, "Al": 13.52, "O": 64.41}, "method": "A learned potential (a NEP fitted to r²SCAN) cooled 16 melts of about 399 atoms from 3820 K at 7 K/ps in LAMMPS. Anions were kept from pairing in the melts, and any percentage of N in the name is of the anions. The densities and neighbours are the potential's, at 300 K, over the 16 that stayed amorphous. The mean coordination counts the anions around a cation, which lie within 2.4 Å of Al and 2.1 Å of Si. The neighbours are counted in the same way. The rest are means over small cells, which the potential quenched faster. r²SCAN in the DFT code relaxed the atoms without spin, in a cell whose volume the potential had set, and HSE06 was run on the result. A gap lies between a cell's highest filled and lowest empty levels at Γ, so tail and defect states count. The formation energy is from the elements' crystals and O₂ and N₂ molecules, with no correction. The quench is many orders of magnitude faster than any real melt's, and the glass has no hydrogen or pores, so a deposited film may be denser or lighter. This composition may crystallise or unmix when it is really melted.", "check_against_measurements": {"summary": "This method's density was compared with 56 measurements on bulk silicate, aluminate and oxynitride glasses, of which 23 were new after the potential's last refit. It was 4% low on average and 11% low at worst, in the only glass with Ta, and a change between two glasses was off by 3.7% (root mean square). Only one glass had Ti, and every one with nitrogen also had Mg, Sr, Sc, Y or La. The number density is the same quantity over the known mean mass, so it has the same errors. No deposited film was compared, and nor was any gap, formation energy or coordination number.", "properties": {"density": {"bar": "met", "least_change_taken_as_resolved": "8%"}, "number density": {"bar": "met", "least_change_taken_as_resolved": "8%"}}}, "density_g_per_cm3": {"mean": 2.38, "standard_error": 0.011}, "atoms_per_nm3": {"mean": 71.117, "standard_error": 0.319}, "mean_coordination": {"mean": 4.084, "standard_error": 0.006}, "formation_energy_ev_per_atom": {"mean": -2.967, "standard_error": 0.007}, "r2scan_gap_ev": {"mean": 4.859, "standard_error": 0.081}, "hse06_gap_ev": {"mean": 5.977, "standard_error": 0.08}, "each_glass_density_g_per_cm3": [2.443, 2.447, 2.304, 2.383, 2.414, 2.336, 2.354, 2.377, 2.397, 2.388, 2.362, 2.421, 2.405, 2.358, 2.383, 2.304], "neighbours": {"Al": {"O": {"number": 4.215, "distance_angstrom": 1.805}}, "Si": {"O": {"number": 4.003, "distance_angstrom": 1.629}}}, "small_cells": {"asked": 6, "relaxed": 6, "with_hse06": 6, "whose_relaxation_ended_early": 0, "with_crystalline_order": 0}, "run_times": ["a learned potential's quench at 7 K/ps in LAMMPS, 4 melts to a run, 4 runs (399 atoms): 2,968 to 4,269 s each on 4 vCPUs (AMD EPYC, Intel Xeon).", "a learned potential's quench of 6 small cells in LAMMPS (79 atoms): 224 s on 4 vCPUs (AMD EPYC).", "r²SCAN relaxation, 6 runs (76 to 84 atoms): 34 to 65 s each on 16 vCPUs (AMD EPYC, Intel Xeon).", "r²SCAN single point, 6 runs (76 to 84 atoms): 4 to 8 s each on 16 vCPUs (AMD EPYC).", "HSE06 single point, 6 runs (76 to 84 atoms): 15 to 19 s each on 16 vCPUs (AMD EPYC)."]}